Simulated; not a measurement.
{"formula": "NiRh6Zn", "space_group": "C2/m", "property": "magnetic moments under pressure", "method": {"name": "r²SCAN, from cells of slightly less and more volume with the shape and atoms relaxed, at 0 K", "program": "dft", "known_error": "In our tests of r²SCAN on three strongly magnetic metals, the net moment's fall with pressure was within 12% of the measured one in two of them, but three times too small in YFe₂, and in 29 crystals whose d ln m/d ln V was 1 or more, another meta-GGA found no magnetic order in half, and typically differed by a factor of two in the rest."}, "notes": ["The remaining notes are on the crystal's structure and ground state.", "r²SCAN can give a metal moments that are too large, or that the real one lacks, and can choose the wrong order."], "values": {"log_moment_slope_with_log_volume": 2.19, "hydrostatic_bulk_modulus_GPa": 245}, "structure": {"cell": {"a": 8.415, "b": 3.763, "c": 7.534, "beta": 116.61}, "sites": [["Ni", "2a", 0, 0, 0], ["Rh", "4i", 0.25, 0, 0.3737], ["Rh", "4i", 0.2492, 0, 0.8755], ["Rh", "4i", 0.4991, 0, 0.7561], ["Zn", "2c", 0, 0, 0.5]], "relaxed_in": "r²SCAN", "starting_structure": "a calculated one from the Alexandria database"}, "ground_state": {"method": "r²SCAN", "program": "dft", "energy_above_hull_meV_per_atom": 22, "magnetic_order": "ferromagnetic"}, "notes_on_the_results": {"notes": ["With 2% less and more volume (steps of 0.02 in ln V), and the shape and atoms relaxed, in the same magnetic order, the pressure changes by +5.14 and −4.64 GPa, which is a bulk modulus of 245 GPa. Each 1% of volume changes a by 0.34%, b by 0.32% and c by 0.34%, and the angles too.", "The integral of the spin density's size, which is 0.26 μB per atom, changes by −4.26% when squeezed and by +4.51% when stretched, so d ln m/d ln V is 2.19. The net moment changes by −0.070 and +0.075 μB per formula unit."]}, "run_times": {"this_property": ["r²SCAN relaxation in a fixed cell, 7 runs (8 atoms, 882 k-points, spin-polarised): from 45 s (1 step) to 95 s (3 steps) on 16 vCPUs (Intel Xeon), summing to 7.6 min."]}}